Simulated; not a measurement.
{"formula": "CsCr3Se3", "space_group": "P6_3/m", "property": "magnetocrystalline anisotropy and orbital moments", "method": {"name": "r²SCAN with spin–orbit coupling, in the projected form, by second variation, without the spins' canting", "program": "dft", "known_error": "Our tests hardly cover such a crystal, and so don't give its error. r²SCAN has no unique form for spins that can tilt. On 60 random magnets with small cells, in the DFT code but with older PAW data and coarser k-meshes, the spin–orbit part in its multicollinear form, which we trust less, differed from the projected form's by a median of 21%, and had the other sign for 6."}, "notes": ["In the calculated order, spins are opposed in all of the Cr–Cr pairs at 2.86 Å and in none at 3.02 Å. The real crystal's pattern can be another.", "The anisotropy is for 0 K, and includes the dipolar energy. We haven't tested the orbital moments against measurements.", "The remaining notes are on the crystal's structure and ground state.", "r²SCAN can choose the wrong magnetic order, or give one to a crystal that really has none."], "caution": "Some of these results are doubtful; see the notes after them.", "values": {"anisotropy_constant_MJ_per_m3": -0.62, "anisotropy_energy_meV_per_magnetic_atom": -0.24, "easy_plane_at_right_angles_to": "c", "direction_is_clear_of_the_known_error": null, "orbital_moments_μB": {"spins along c": {"Se": 0.004}, "spins along a": {"Se": -0.001}}}, "structure": {"cell": {"a": 9.642, "c": 4.542}, "sites": [["Cs", "2c", "1/3", "2/3", 0.25], ["Cr", "6h", 0.0294, 0.1935, 0.25], ["Se", "6h", 0.3251, 0.2749, 0.25]], "relaxed_in": "r²SCAN", "starting_structure": "a guess, made by putting other elements into another crystal's structure, and relaxing or resizing it with learned potentials"}, "ground_state": {"method": "r²SCAN", "program": "dft", "energy_above_hull_meV_per_atom": 0, "magnetic_order": "antiferromagnetic"}, "notes_on_the_results": {"notes": ["These values may be far off, even in sign, since it is an insulator whose Cr has 4 of one spin's d orbitals, and none of the other's, over 80% full.", "Spin–orbit coupling is added to the collinear state by second variation. In r²SCAN the spin moments within atomic spheres are Cr ±3.25 μB. Without spin–orbit coupling, and on a rough k-mesh, the gap is about 0.9 eV.", "The spins come out lying in the plane at right angles to c. Along c they cost 0.237 meV per magnetic atom more, so K = −0.62 MJ/m³. In our tests on insulators semilocal functionals have missed by as much as this K, so which direction is easiest is in some doubt.", "In meV per magnetic atom, the energy along a less that along c is made of −0.150 from spin–orbit coupling in second variation and −0.088 from the dipolar fields between the atoms (without a sample's shape). Half the change in each element's spin–orbit energy is Cs +0.003, Cr −0.033, Se −0.119. That splits what two elements cause together equally between them, and would add up to the first part if second order were exact.", "Orbital moments are means over a site's atoms, projected on orthogonalised (Löwdin) atomic orbitals, in second variation, and positive where parallel to the atom's spin.", "The dipolar part is summed over the spin density of the run without spin–orbit coupling. It leaves out each atom's field on itself, taking an atom to be all the points that lie nearest to it. With touching spheres as the atoms, it would be −0.094 meV per magnetic atom, in place of −0.088.", "In its projected form, r²SCAN sees the spin density only along the direction that is being tested, so a tilt of the spins away from that direction has no exchange field. Symmetry lets the spins cant when they lie along some of these directions. The projected form leaves out the energy of that canting, which can exceed the whole anisotropy, and reverse its sign. Second variation in the multicollinear form, which includes canting but can also give an ion a false anisotropy, above all one of spin ½, would make the whole energy along a less that along c −0.218 meV per magnetic atom, in place of −0.237.", "The finest k-mesh has 432 points, with a smearing of 0.05 eV. The directions are compared by their free energies at that smearing. The PAW data and the cutoff, of 528 eV, are the defaults of the DFT code.", "The remaining notes are on the crystal's structure and ground state.", "Without a U, the gap in r²SCAN of a compound with moments on an open d shell can be several times too narrow."]}, "run_times": {"this_property": ["r²SCAN single point (14 atoms, 54 k-points, spin-polarised): 29 s on 4 vCPUs (Intel Xeon).", "NumPy and SciPy, dipolar sum over the spin density: 12 s on 4 vCPUs (Intel Xeon).", "r²SCAN single point with force-theorem magnetic anisotropy, continued from the converged state, 2 runs (14 atoms, 54 k-points, 432-point k-mesh for the non-self-consistent bands, spin-polarised): 4.0 to 5.5 min each on 4 vCPUs (Intel Xeon).", "Together these used 41 vCPU-minutes."]}}